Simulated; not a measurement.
{"formula": "Ca2Pt6AsP", "space_group": "Pmmn", "property": "relaxed structure and formation energy", "method": {"name": "r²SCAN", "program": "our DFT code", "known_error": "On compounds other than oxides and halides in our tests, it missed measured formation enthalpies by 0.06 eV per atom and volumes by 1.6% on average. Its competing phases and elements may have used any of our builds. Put on one zero, their energies agreed within 0.13 meV per atom in nine of ten, but about one magnetic run in fifty ended in another state."}, "notes": ["A learned potential took the relaxation's first steps, and DFT finished it. No distortion of lower symmetry was looked for, except any that an order of spins or orbitals brings, so the crystal may be unstable against one.", "The values with spin–orbit coupling rest on a further run, with no atom moved. All the others leave it out. In our tests on six compounds, our DFT code and VASP differed by 0.01 eV per atom on average in the coupling's effect on the formation energy.", "The hull is built from a list of measured and predicted phases of these elements, in the same method. Most of those were relaxed by a learned potential and then loosely by DFT, which in a few left the potential's cell as it was.", "In our tests the cohesive energies of 22 transition metals missed by 0.4 eV per atom on average, and a compound carries its elements' errors in proportion.", "The states at the Fermi level are averaged over about 0.1 eV.", "A label such as Pt1 counts that element's sites, in the structure's order.", "Our list of phases has no other structure of this formula, so none was compared."], "values": {"formation_energy_eV_per_atom": -0.836, "energy_above_hull_meV_per_atom": 58, "cohesive_energy_eV_per_atom": 5.29, "band_gap_eV": 0.0, "states_at_fermi_level_per_eV_per_atom": 0.34, "unenhanced_sommerfeld_coefficient_mJ_per_K2_per_mol_of_atoms": 0.79, "density_g_per_cm3": 11.83, "volume_Å3_per_atom": 19.04, "magnetic_order": "none", "formation_energy_with_spin_orbit_eV_per_atom": -0.794, "band_gap_with_spin_orbit_eV": 0.0, "states_at_fermi_level_with_spin_orbit_per_eV_per_atom": 0.35, "dimensions_of_bonding": 3, "is_polar": false, "nearest_neighbours_Å": {"Pt–P": 2.31, "Pt–As": 2.44, "Ca–Pt": 3.04}, "neighbours": {"Ca": "11 Pt at 3.04 to 3.39 Å and 2 As at 3.44 Å", "Pt1": "1 P at 2.35 Å, 1 As at 2.45 Å, 4 Pt (2 at 2.71 and 2 at 2.72 Å) and 3 Ca (2 at 3.04 and 1 at 3.23 Å)", "Pt2": "1 P at 2.45 Å, 1 As at 2.68 Å, 6 Pt at 2.71 to 2.79 Å and 4 Ca (2 at 3.34 and 2 at 3.39 Å)", "Pt3": "1 P at 2.31 Å, 1 As at 2.44 Å (P–Pt–As 179°), 2 Pt at 2.75 and 2.81 Å and 4 Ca (2 at 3.08 and 2 at 3.18 Å)", "As": "6 Pt (2 at 2.44, 2 at 2.45 and 2 at 2.68 Å) and 4 Ca at 3.44 Å", "P": "6 Pt (2 at 2.31, 2 at 2.35 and 2 at 2.45 Å)"}, "shortest_distances_of_other_pairs_Å": {"Ca–P": 3.53}, "lowest_mixture_of_other_formulas": [{"formula": "CaPt3P", "space_group": "P4/nmm", "share_of_atoms": 0.389, "formation_energy_eV_per_atom": -0.967, "structure_is_by_analogy": true}, {"formula": "Ca2Pt8P", "space_group": "Amm2", "share_of_atoms": 0.244, "formation_energy_eV_per_atom": -0.79, "structure_is_by_analogy": true}, {"formula": "CaPt2", "space_group": "Fd-3m", "share_of_atoms": 0.183, "formation_energy_eV_per_atom": -1.024, "structure_is_from": "the Materials Project"}, {"formula": "CaPt4As6", "space_group": "C2/c", "share_of_atoms": 0.183, "formation_energy_eV_per_atom": -0.748, "structure_is_by_analogy": true}], "energy_above_that_mixture_meV_per_atom": 58}, "structure": {"origin_choice": 2, "cell": {"a": 5.556, "b": 8.403, "c": 8.158}, "sites": [["Ca", "4e", 0.25, 0.5083, 0.2269], ["Pt", "4e", 0.25, 0.0003, 0.6232], ["Pt", "4f", 0.0008, 0.25, 0.4966], ["Pt", "4f", 0.5028, 0.25, 0.0219], ["As", "2a", 0.25, 0.25, 0.7778], ["P", "2b", 0.25, 0.75, 0.751]], "relaxed_in": "r²SCAN", "before_relaxation": {"source": "a calculated one from the Alexandria database", "space_group": "Pmmn", "origin_choice": 2, "cell": {"a": 5.606, "b": 8.455, "c": 8.238}, "sites": [["Ca", "4e", 0.25, 0.5085, 0.2268], ["Pt", "4e", 0.25, 0.0004, 0.6228], ["Pt", "4f", 0.001, 0.25, 0.4965], ["Pt", "4f", 0.5027, 0.25, 0.0227], ["As", "2a", 0.25, 0.25, 0.7793], ["P", "2b", 0.25, 0.75, 0.7515]]}}, "notes_on_the_results": {"notes": ["The formation energy is relative to fcc Ca, fcc Pt, black As (not its usual form) and black P (measured enthalpies usually start from red P or else from white P, which lies higher).", "No lower state came from starting with parallel or opposed spins."]}, "run_times": {"relaxation_and_ground_state": ["The learned potential PET-MAD, first guess at the structure, which DFT may not use (20 atoms): 14 s on 4 vCPUs (Intel Xeon).", "Our DFT code, r²SCAN single point, 2 runs (20 atoms): 56 s (90 k-points, light settings) and 63 s (24 k-points, spin-polarised) on 4 vCPUs (Intel Xeon).", "Our DFT code, r²SCAN single point, 10 runs: from 16 s (20 atoms, 128 k-points, light settings) to 77 s (40 atoms, 64 k-points, spin-polarised, light settings) on 16 vCPUs (Intel Xeon), summing to 5.8 min.", "Our DFT code, r²SCAN relaxation (20 atoms, 120 k-points, 6 steps): 41 s on 16 vCPUs (Intel Xeon).", "Our DFT code, r²SCAN single point with band energies (20 atoms, 128 k-points, bands at 135 k-points): 46 s on 16 vCPUs (Intel Xeon).", "Our DFT code, r²SCAN single point with density of states (20 atoms, 54 k-points, 432-point k-mesh for the density of states): 14 s on 16 vCPUs (AMD EPYC).", "Our DFT code, r²SCAN+SOC single point with density of states (20 atoms, 54 k-points, 432-point k-mesh for the density of states): 2.0 min on 16 vCPUs (Intel Xeon).", "Together these used 2.7 vCPU-hours."]}}